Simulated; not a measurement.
{"formula": "Ni2ZrAl", "space_group": "Fm-3m", "property": "relaxed structure and ground state", "method": {"name": "rev-vdW-DF2", "program": "VASP 6.6.1", "in_general": "The crystal is relaxed with density functional theory in VASP, a plane-wave PAW code, using rev-vdW-DF2, a nonlocal van der Waals functional, with spin. DFT starts from a learned potential's guess (PET-MAD or PET-OMat) where that lies near the starting structure, and from the starting structure too where the guess goes far. A few collinear magnetic orders are tried wherever a moment survives, and the relaxation keeps the starting symmetry unless such an order lowers it. All this is at 0 K, for perfectly ordered crystals, without zero-point energy, spin–orbit coupling or a Hubbard U. VASP gives the energies, forces and stresses, and our own optimiser moves the atoms and the cell, with the stress corrected for the finite cutoff."}, "structure": {"cell": {"a": 6.097}, "sites": [["Ni", "8c", 0.25, 0.25, 0.25], ["Zr", "4a", 0, 0, 0], ["Al", "4b", 0.5, 0.5, 0.5]], "relaxed_in": "rev-vdW-DF2", "starting_structure": "a calculated one from the Materials Project", "before_relaxation": {"space_group": "Fm-3m", "cell": {"a": 6.08}, "sites": [["Ni", "8c", 0.25, 0.25, 0.25], ["Zr", "4a", 0, 0, 0], ["Al", "4b", 0.5, 0.5, 0.5]]}}, "values": {"volume_Å3_per_atom": 14.16, "density_g_per_cm3": 6.91, "formation_energy_eV_per_atom": -0.631, "band_gap_eV": 0.0, "magnetic_order": "none"}, "notes_on_the_results": {"notes": ["Relaxed Ni₂ZrAl: space group Fm-3m, 4 atoms in the primitive cell, 14.16 Å³ per atom, 6.91 g/cm³", "Neighbours: Ni has 4 Zr at 2.64 Å, 4 Al at 2.64 Å and 6 Ni at 3.05 Å. Zr has 8 Ni at 2.64 Å and 6 Al at 3.05 Å. Al has 8 Ni at 2.64 Å and 6 Zr at 3.05 Å.", "Formation energy: −0.631 eV per atom, from ferromagnetic fcc Ni (space group Fm-3m), hcp Zr (space group P6_3/mmc) and fcc Al (space group Fm-3m).", "Magnetism: no moments. No lower state came from starting with parallel or opposed spins.", "Band gap (rev-vdW-DF2): none, so it is a metal. The density of states at the Fermi level, averaged over about 0.1 eV, is 0.83 per eV per atom."]}, "run_times": {"this_calculation": ["VASP, rev-vdW-DF2 single point, 16 runs (light settings): from 20 s (4 atoms, 432 k-points) to 2.4 min (8 atoms, 256 k-points, spin-polarised) on 16 vCPUs, summing to 17 min.", "The learned potential PET-OMat, finite-difference Hessian to precondition DFT's relaxation, 2 runs (4 atoms): 8 to 9 s each on 4 vCPUs (Intel Xeon).", "VASP, rev-vdW-DF2 relaxation, 2 runs (4 atoms): 74 s (7×7×7 k-mesh, 3 steps) and 2.6 min (2,000 k-points, 5 steps) on 16 vCPUs (AMD EPYC).", "VASP, rev-vdW-DF2 single point with band energies (4 atoms, 9×9×9 k-mesh, bands at 72 k-points): 63 s on 16 vCPUs (Intel Xeon).", "Together these used 5.8 vCPU-hours."]}}